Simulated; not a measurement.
{"formula": "Cu2InAlS4", "space_group": "I-4", "property": "point defect", "of": {"defect": "Al vacancy"}, "method": {"name": "HSE06 supercell at one k-point, with the atoms held where r²SCAN left them after a search in PBEsol, and corrected for its size", "program": "VASP 6.6.1, with our DFT code for the band gap and the permittivities, and pydefect 0.10.1 for the correction"}, "notes": ["Charges from +1 to −3 were calculated, in a supercell of 48 atoms whose images lie 10.1 Å apart. There, at one mean-value k-point, away from Γ, VASP relaxed 24 defect structures with PBEsol, and then, with r²SCAN, the best at each charge that the defect held. A relaxation stops, often at its first step in the second functional, once it is predicted to gain under 4 meV more in the first or 8 meV in the second, and that gain is counted. One that runs out of steps may have up to 50 meV left. The size correction (after Kumagai and Oba) uses a static permittivity of 9.2 to 9.7 by axis.", "At a charge of −1 or above, the vacancy's holes can bond the anions around it in many ways. So further starting structures brought those anions together, or moved one towards the empty site. The most promising new structures, if any, were also relaxed in r²SCAN, and count where it finds them clearly lower. A still lower one isn't ruled out.", "Each charge's spin was chosen at a k-point that splits degenerate levels, and in PBEsol unless another came close there, so a higher one may be the true one.", "The remaining notes are on the crystal's structure and ground state.", "r²SCAN puts Cu's and Ag's filled d levels too high, so such a compound's gap is typically 0.6 to 1.1 eV too narrow, and can close."], "caution": "Some of these results are doubtful; see the notes after them.", "values": {"host_band_gap_eV": 2.06, "stable_charges": [0, -1, -2, -3], "transition_levels": [{"charges": "0/-1", "above_valence_band_eV": 0.52, "below_conduction_band_eV": 1.54}, {"charges": "-1/-2", "above_valence_band_eV": 1.02, "below_conduction_band_eV": 1.05}, {"charges": "-2/-3", "above_valence_band_eV": 1.45, "below_conduction_band_eV": 0.62}]}, "structure": {"cell": {"a": 5.406, "c": 10.805}, "sites": [["Cu", "2a", 0, 0, 0], ["Cu", "2c", 0, 0.5, 0.25], ["In", "2b", 0, 0, 0.5], ["Al", "2d", 0, 0.5, 0.75], ["S", "8g", 0.2319, 0.2399, 0.8674]], "relaxed_in": "r²SCAN", "starting_structure": "a calculated one from the Materials Project"}, "ground_state": {"method": "r²SCAN", "program": "our DFT code", "energy_above_hull_meV_per_atom": 5, "magnetic_order": "none"}, "notes_on_the_results": {"notes": ["VASP then ran HSE06 on five of the defect's structures and on the perfect cell, with the atoms held. Those are the states that were stable in r²SCAN or might become so, and the hybrid hasn't tested any other charge. The valence-band top is the perfect cell's highest level, moved by r²SCAN's step from its k-point to the true top, and the gap of 2.1 eV is HSE06's by our DFT code.", "As the Fermi level rises through the gap, the defect's charge goes from 0 to −1, then −2, then −3. (0/−1) lies 0.52 eV above the valence-band top and 1.54 eV below the conduction-band bottom. (−1/−2) lies 1.02 eV above the valence-band top and 1.05 eV below the conduction-band bottom. (−2/−3) lies 1.45 eV above the valence-band top and 0.62 eV below the conduction-band bottom. No positive state was found to be stable in the gap (though the crossing (+1/0) lies only 0.20 eV inside the valence band).", "Counting from the valence-band top, the study from r²SCAN's energies, in the same gap, has (0/−1) at 0.13 eV; (−1/−2) at 1.44 eV; (−2/−3) at 1.90 eV. Not all of that study's levels are settled.", "At a charge of −3, its 4 nearest S (at first 2.27 Å away) move about 0.05 Å inwards. At a charge of −2, with one unpaired electron and 65% of the atoms' spin on two S and five Cu, its 4 nearest S (at first 2.27 Å away) move by under 0.05 Å on average. At a charge of −1, with two unpaired electrons, its 4 nearest S (at first 2.27 Å away) move by under 0.05 Å on average. At a charge of 0, with three unpaired electrons, its 4 nearest S (at first 2.27 Å away) move by under 0.05 Å on average."], "on_the_method": {"known_error": "This sort of defect wasn't checked systematically, but donors' levels deeper than 0.1 eV were 0.3 eV from measured ones on average, and anion vacancies' 0.5 eV."}}, "run_times": {"this_property": ["Our DFT code, r²SCAN single point (8 atoms, 75 k-points): 6 s on 4 vCPUs (Intel Xeon 6975P-C).", "Our DFT code, HSE06 single point (8 atoms, 5×5×5 k-mesh): 42 s on 16 vCPUs (AMD EPYC).", "Our DFT code, r²SCAN single point with band energies (8 atoms, 128 k-points, bands at 4 k-points): 8 s on 4 vCPUs (AMD EPYC).", "Our DFT code, r²SCAN DFPT Γ-point phonons, permittivity and Born charges with their ground state (8 atoms, 128 k-points, further k-points of its own for the field's response): 32 s on 16 vCPUs (AMD EPYC 9R45).", "pydefect, finite-size charge corrections, 34 runs: 2 to 3 s each on 4 vCPUs (AMD EPYC), summing to 87 s.", "Its runs, timed or not, include those on the perfect crystal, and the semilocal search for the defect's structures."]}}